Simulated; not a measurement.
{"film": "amorphous Ga–Zn oxide (Ga:Zn = 5:1)", "defect": "an oxygen vacancy", "method": "Plane-wave PAW DFT in VASP 6.6.1, with the potentials In_d, Ga_d_GW, Zn, O and H, at 450 eV, in a periodic amorphous cell of about 72 metal atoms, made self-consistent at the one k-point (¼, ¼, ¼). Each run begins with a rough one in PBEsol, which in a charged cell gives a BRMIX warning, as it starts from neutral atoms. Every run is a single point at a structure that r²SCAN relaxed in our DFT code, in a cell that a learned potential had quenched. A defect's structure is a minimum from a search about one site. It needn't be the lowest there, nor its charge the stable one. The cell has one defect for about 100 O, and a uniform background cancels any charge. Its O are matched to the perfect film's by the least movement, which also names any vacant site, and a distance from the defect is from the nearest of that site and its H. r²SCAN and LAK are meta-GGAs, and HSE06 is a screened hybrid. A hyperfine coupling, as ESR or ENDOR sees it, is between the cell's one unpaired electron and a nucleus, with the atoms at rest, scalar relativity and no spin–orbit coupling. It has an isotropic (Fermi contact) part and a dipolar one, and its principal values include both. The core's polarisation is included for O, and left out for the metals. The nuclear g-factors are 5.586 for ¹H, −0.758 for ¹⁷O, 1.231 for ¹¹⁵In, 1.344 for ⁶⁹Ga and 0.350 for ⁶⁷Zn, from PySCF's table. An atom's spin is that within its own sphere, so the atoms' spins add up to less than one, and H's small sphere holds only about 37% of a neutral H atom's. The spread is the share of the atoms over which the spin lies, by the participation ratio of their spins' sizes. The pattern's standard deviation is that in field of all the ESR lines together, resolved splittings included, from the couplings of all the cell's In, Ga and H, taken as those isotopes, over all directions, at a g of 2 and in a much greater field. It isn't one line's width, and where one nucleus gives most of it, ESR may see separate lines. In, Ga and Zn count as bonded to O within 2.65, 2.35 and 2.5 Å, and to H within 2.45, 2.2 and 2.25, and H to O within 1.3.", "film's_making": "The film is modelled by 8 cubic, periodic and stoichiometric cells of 174 atoms, with no surface and no hydrogen of their own. A learned potential cooled each from a melt, at 10 K/ps from 1,900 to 700 K, at no pressure. r²SCAN relaxed the cells to zero pressure, though a cube keeps a shear stress of about 1 GPa, and aged them: it put a vacancy (neutral, and +2) or a proton at each O, or a hydride beside each metal atom, relaxed, undid that and relaxed again, and kept any form that was over 0.04 eV lower with no O–O or metal–metal bond. A wider search can still find lower ones. A sputtered or ALD film isn't made so, and its structure may differ.", "known_errors": "Such a form is almost never the stable one, and many sites have none. Of about 2,100, 99% lay over the mean of the two neighbouring charges in HSE06, and a neutral H atom by 1.7 to 3.2 eV. In eight small radicals in r²SCAN, each element's largest principal values were on average within 3% of those of PySCF with all electrons. In another, whose spin lies in a p orbital of O, r²SCAN's isotropic part there was 50% too large, and HSE06's 4%. At a Zn with spin in its d shell, the core's term that is left out can exceed the isotropic coupling. In six defects' cells in r²SCAN, four k-points moved the largest isotropic coupling by at most 3%, though in three the gap closed, so a larger cell, which wasn't tried, might not hold the electron so. LAK's and HSE06's values are at r²SCAN's structure, and would differ at their own. No second code has repeated a film.", "lab_check": "Against the largest principal values at ten nuclei, of interstitial Zn in ZnSe, H in CaF₂, muonium in MgO and the radicals ZnH, GaO and InO, HSE06's median miss was 5%, with eight within 30%, which passes our bars of 15% and three quarters. r²SCAN's was 5%, and LAK's 6%. But the only Ga and In among them, in GaO and InO, were 46 and 68% too small in HSE06, 30 and 44% in r²SCAN, and 10 and 12% in LAK. We found no measured coupling of a vacancy, or in a film.", "series": "Hyperfine couplings: oxygen vacancies in amorphous Ga–Zn oxide (Ga:Zn = 5:1)", "cell": {"name": "cell 6, site 141", "atoms_with_no_defect": "Ga60 Zn12 O102", "side_Å": 12.78, "film's_density_g/cm³": 5.2}, "charge": "+1", "metals_about_the_vacant_site_in_the_perfect_film": "Ga2Zn", "atoms_within_4_Å_of_the_defect_or_described_below,_by_their_numbers_in_this_cell,_xyz_in_Å": "the vacant site: 0.00 0.00 0.00; Ga 44: -0.93 1.23 -0.36; Ga 48: -0.78 -1.18 1.01; O 105: 0.88 1.84 -0.54; Zn 66: 2.17 0.53 -0.02; O 135: -2.35 0.11 0.39; O 72: 2.13 -1.32 -0.57; O 149: 0.15 -0.73 2.51; O 77: -0.19 -2.73 0.02; Ga 57: 0.85 -2.31 -1.48; O 170: -1.42 1.36 -2.15; O 107: -0.51 -1.53 -2.51; O 108: -1.74 2.52 0.69; Ga 18: -0.38 0.18 -3.16; O 125: -2.35 -2.08 1.41; O 151: 1.43 0.48 -3.13; O 91: 2.86 1.13 1.76; Ga 42: -3.33 -1.48 -0.21; Ga 14: 1.36 3.46 0.17; Ga 53: -3.09 1.42 1.72; Ga 49: -0.36 0.41 3.89; Zn 61: 1.38 -2.11 3.06", "electrons": "one more than O²⁻, OH⁻, H⁻ and H₂ need", "spin's_spread": {"r²SCAN": 0.048, "LAK": 0.047, "HSE06": 0.043}, "atom_with_the_most_spin_in_its_sphere": {"r²SCAN": "Ga 48", "LAK": "Ga 48", "HSE06": "Ga 48"}, "nuclei,_which_are_any_H_and_the_atoms_with_the_most_spin_or_contact_density": [{"nucleus": "⁶⁹Ga of atom 48", "neighbours": "O at 1.82, 1.85, 1.93 and 2.12 Å; nearest metal Ga at 2.78 Å", "from_the_defect_Å": 1.74, "in_the_perfect_film": "O at 1.81, 1.84, 1.84 and 1.88 Å; nearest metal Zn at 3.00 Å", "moved_from_there_Å": 0.38, "spin_in_s,_p_and_d": {"r²SCAN": "0.063 0.054 0.011", "LAK": "0.064 0.055 0.010", "HSE06": "0.065 0.057 0.013"}, "isotropic_coupling_MHz": {"r²SCAN": 1237, "LAK": 1249, "HSE06": 1262}, "principal_values_MHz": {"r²SCAN": [1194, 1198, 1318], "LAK": [1202, 1206, 1339], "HSE06": [1217, 1220, 1347]}}, {"nucleus": "¹⁷O of atom 135", "neighbours_(and_how_many_O_each_metal_has)": "Ga at 1.96 Å (4 O), Ga at 1.96 Å (5 O), Ga at 2.01 Å (5 O), Ga at 2.12 Å (4 O)", "from_the_defect_Å": 2.38, "in_the_perfect_film": "Ga at 1.85 Å (4 O), Ga at 1.87 Å (5 O), Ga at 1.88 Å (5 O)", "moved_from_there_Å": 0.57, "spin_in_s,_p_and_d": {"r²SCAN": "0.017 0.105 0.000", "LAK": "0.017 0.110 0.000", "HSE06": "0.018 0.106 0.000"}, "isotropic_coupling_MHz": {"r²SCAN": -154, "LAK": -157, "HSE06": -158}, "principal_values_MHz": {"r²SCAN": [-132, -133, -197], "LAK": [-136, -136, -198], "HSE06": [-135, -136, -202]}}, {"nucleus": "⁶⁹Ga of atom 44", "neighbours": "O at 1.85, 1.86, 1.91 and 1.96 Å; nearest metal Ga at 2.78 Å", "from_the_defect_Å": 1.59, "in_the_perfect_film": "O at 1.81, 1.81, 1.83 and 1.85 Å; nearest metal Ga at 2.87 Å", "moved_from_there_Å": 0.46, "spin_in_s,_p_and_d": {"r²SCAN": "0.044 0.045 0.013", "LAK": "0.043 0.045 0.012", "HSE06": "0.045 0.047 0.014"}, "isotropic_coupling_MHz": {"r²SCAN": 860, "LAK": 840, "HSE06": 857}, "principal_values_MHz": {"r²SCAN": [825, 828, 926], "LAK": [803, 805, 913], "HSE06": [821, 824, 925]}}, {"nucleus": "¹⁷O of atom 105", "neighbours_(and_how_many_O_each_metal_has)": "Ga at 1.83 Å (4 O), Zn at 1.91 Å (4 O), Ga at 1.91 Å (4 O)", "from_the_defect_Å": 2.11, "in_the_perfect_film": "Ga at 1.81 Å (4 O), Ga at 1.92 Å (5 O), Zn at 1.99 Å (5 O)", "moved_from_there_Å": 0.93, "spin_in_s,_p_and_d": {"r²SCAN": "0.010 0.041 0.000", "LAK": "0.010 0.044 0.000", "HSE06": "0.010 0.039 0.000"}, "isotropic_coupling_MHz": {"r²SCAN": -93, "LAK": -92, "HSE06": -93}, "principal_values_MHz": {"r²SCAN": [-85, -85, -109], "LAK": [-84, -84, -108], "HSE06": [-84, -84, -109]}}, {"nucleus": "⁶⁹Ga of atom 14", "neighbours": "O at 1.83, 1.83, 1.85 and 1.91 Å; nearest metal Ga at 2.96 Å", "from_the_defect_Å": 3.72, "in_the_perfect_film": "O at 1.81, 1.84, 1.86 and 1.91 Å; nearest metal Zn at 3.03 Å", "moved_from_there_Å": 0.22, "spin_in_s,_p_and_d": {"r²SCAN": "0.007 0.004 0.001", "LAK": "0.006 0.004 0.001", "HSE06": "0.006 0.004 0.001"}, "isotropic_coupling_MHz": {"r²SCAN": 132, "LAK": 117, "HSE06": 111}, "principal_values_MHz": {"r²SCAN": [129, 129, 139], "LAK": [113, 113, 124], "HSE06": [108, 108, 117]}}, {"nucleus": "⁶⁹Ga of atom 53", "neighbours": "O at 1.92, 1.94, 1.96, 2.01 and 2.02 Å; nearest metal Ga at 3.00 Å", "from_the_defect_Å": 3.81, "in_the_perfect_film": "O at 1.87, 1.89, 1.94, 1.95 and 2.23 Å; nearest metal Ga at 2.87 Å", "moved_from_there_Å": 0.17, "spin_in_s,_p_and_d": {"r²SCAN": "0.004 0.003 0.001", "LAK": "0.003 0.002 0.001", "HSE06": "0.003 0.003 0.001"}, "isotropic_coupling_MHz": {"r²SCAN": 75.1, "LAK": 63.0, "HSE06": 62.7}, "principal_values_MHz": {"r²SCAN": [72.1, 73.0, 80.2], "LAK": [59.9, 60.7, 68.5], "HSE06": [59.7, 60.5, 67.9]}}], "ESR_pattern's_standard_deviation_mT": {"whole": {"r²SCAN": 60.7, "LAK": 60.5, "HSE06": 61.3}, "without_the_nucleus_that_adds_most": {"r²SCAN": 35.1, "LAK": 34.2, "HSE06": 34.8}}, "run_times": ["r²SCAN single point with spin, and hyperfine couplings, in VASP (173 atoms): 1,755 s on 16 vCPUs (AMD EPYC).", "LAK single point with spin, and hyperfine couplings, in VASP (173 atoms): 2,670 s on 16 vCPUs (AMD EPYC).", "HSE06 single point with spin, and hyperfine couplings, in VASP (173 atoms): 4,433 s on 32 vCPUs (AMD EPYC)."]}